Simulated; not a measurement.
{"formula": "La2ZnIrO6", "space_group": "R-3", "property": "Bader charges", "method": {"name": "r²SCAN, with Bader's analysis of the density", "program": "our DFT code", "known_error": "In our tests on over 100 crystals, our DFT code's and VASP's mean charges of an element differed by 0.01 e in the median, and by about 0.3 e at most, in perchlorates, where our DFT code's match a calculation with all the electrons."}, "notes": ["A Bader charge is not an oxidation state: in a salt it's usually smaller, and in an alloy it also counts how the atoms share the space.", "Our own script averages the atoms' charges, and gives any maximum of the density on a bond between two like atoms of a non-metal or metalloid to those atoms.", "The values leave out spin–orbit coupling.", "The remaining notes are on the crystal's structure and ground state.", "The magnetic orders were compared without spin–orbit coupling, which is strong on Ir, and can change which is lowest.", "r²SCAN can choose the wrong magnetic order, or give one to a crystal that really has none."], "caution": "The crystal's structure or ground state is in some doubt; see the notes after the results.", "values": {"mean_charges_e": {"La": 2.15, "Zn": 1.39, "Ir": 1.68, "O": -1.23}, "mean_basin_volumes_Å3": {"La": 17.7, "Zn": 8.1, "Ir": 11.8, "O": 11.6}}, "structure": {"cell": {"a": 5.717, "c": 13.228}, "sites": [["La", "6c", 0, 0, 0.2511], ["Zn", "3a", 0, 0, 0], ["Ir", "3b", 0, 0, 0.5], ["O", "18f", 0.0047, 0.4197, 0.2487]], "relaxed_in": "r²SCAN", "starting_structure": "a calculated one from the Alexandria database"}, "ground_state": {"method": "r²SCAN", "program": "our DFT code", "energy_above_hull_meV_per_atom": 25, "magnetic_order": "ferromagnetic", "kind_of_order_is_decided_in_this_method": false}, "notes_on_the_results": {"notes": ["The remaining notes are on the crystal's structure and ground state.", "Another structure of this formula, one from the Materials Project in space group P2_1/c, lies 13 meV per atom below the crystal.", "The magnetic order is undecided, since the lowest states are too close to rank with confidence.", "A distortion to a lower symmetry strains the crystal by up to 0.9% and shifts atoms by up to 0.04 Å, which is averaged out in the structure that is given.", "Without a U, the gap in r²SCAN of a compound with moments on an open d shell can be several times too narrow."]}, "run_times": {"this_property": ["Our DFT code, r²SCAN single point with Bader charges (10 atoms, 9×9×9 k-mesh, spin-polarised): 75 s on 16 vCPUs (AMD EPYC)."]}}